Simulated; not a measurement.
{"formula": "Ba2CaSbO6", "space_group": "R-3", "property": "relaxed structure and formation energy", "method": {"name": "r²SCAN", "program": "dft", "known_error": "On oxides and halides in our tests, it missed measured formation enthalpies by 0.07 eV per atom and volumes by 1% on average. Its competing phases and elements may have used any of our builds. Put on one zero, their energies agreed within 0.13 meV per atom in nine of ten, but about one magnetic run in fifty ended in another state."}, "notes": ["A learned potential took the relaxation's first steps, and DFT finished it. No distortion of lower symmetry was looked for, except any that an order of spins or orbitals brings, so the crystal may be unstable against one.", "The values with spin–orbit coupling rest on a further run, with no atom moved and the spins started along c. All the others leave it out.", "The hull is built from a list of measured and predicted phases of these elements, in the same method. Most of those were relaxed by a learned potential and then loosely by DFT, which in a few left the potential's cell as it was.", "The states at the Fermi level are averaged over about 0.1 eV.", "The formation energy is relative to bcc Ba, fcc Ca, rhombohedral Sb and O₂ molecules.", "Our list of phases has no other structure of this formula, so none was compared.", "r²SCAN can give a metal moments that are too large, or that the real one lacks, and can choose the wrong order."], "caution": "Some of these results are doubtful; see the notes after them.", "values": {"formation_energy_eV_per_atom": -2.545, "energy_above_hull_meV_per_atom": 31, "cohesive_energy_eV_per_atom": 5.12, "band_gap_eV": 0.0, "states_at_fermi_level_per_eV_per_atom": 0.54, "unenhanced_sommerfeld_coefficient_mJ_per_K2_per_mol_of_atoms": 1.28, "density_g_per_cm3": 5.78, "volume_Å3_per_atom": 15.3, "magnetic_order": "ferromagnetic", "kind_of_order_is_decided_in_this_method": true, "net_moment_μB_per_formula_unit": 1.0, "formation_energy_with_spin_orbit_eV_per_atom": -2.541, "band_gap_with_spin_orbit_eV": 0.0, "states_at_fermi_level_with_spin_orbit_per_eV_per_atom": 0.54, "dimensions_of_bonding": 3, "is_polar": false, "nearest_neighbours_Å": {"Sb–O": 1.98, "Ca–O": 2.27, "Ba–O": 2.92}, "neighbours": {"Ba": "12 O at 2.92 to 3.09 Å [BaO₁₂ cuboctahedron]", "Ca": "6 O at 2.27 Å [CaO₆ octahedron]", "Sb": "6 O at 1.98 Å [SbO₆ octahedron]", "O": "1 Sb at 1.98 Å, 1 Ca at 2.27 Å and 4 Ba at 2.92 to 3.09 Å"}, "shortest_distances_of_other_pairs_Å": {"Ba–Sb": 3.67, "Ba–Ca": 3.67}, "lowest_mixture_of_other_formulas": [{"formula": "Ba3CaSb2O9", "space_group": "C2/c", "share_of_atoms": 0.75, "formation_energy_eV_per_atom": -2.588, "structure_is_from": "the Materials Project"}, {"formula": "BaO2", "space_group": "I4/mmm", "share_of_atoms": 0.15, "formation_energy_eV_per_atom": -2.087, "structure_is_from": "the Materials Project"}, {"formula": "CaO", "space_group": "Fm-3m", "share_of_atoms": 0.1, "formation_energy_eV_per_atom": -3.219, "structure_is_from": "the Materials Project"}], "energy_above_that_mixture_meV_per_atom": 31}, "structure": {"cell": {"a": 6.007, "c": 14.691}, "sites": [["Ba", "6c", 0, 0, 0.25], ["Ca", "3a", 0, 0, 0], ["Sb", "3b", 0, 0, 0.5], ["O", "18f", 0.0231, 0.4976, 0.2443]], "relaxed_in": "r²SCAN", "before_relaxation": {"source": "a calculated one from the Open Quantum Materials Database", "space_group": "R-3", "cell": {"a": 6.016, "c": 14.708}, "sites": [["Ba", "6c", 0, 0, 0.25], ["Ca", "3a", 0, 0, 0], ["Sb", "3b", 0, 0, 0.5], ["O", "18f", 0.0213, 0.4934, 0.2449]]}}, "notes_on_the_results": {"notes": ["Through its 12 O, Ba shares faces with 6 Ba, 4 Ca and 4 Sb, and corners with 12 Ba. Through its 6 O, Ca shares faces with 8 Ba, and corners with 6 Sb. Through its 6 O, Sb shares faces with 8 Ba, and corners with 6 Ca.", "The crystal's carriers and moments are those of holes in its anions' p bands. A functional without exact exchange spreads such holes too far, and so can a hybrid on the same symmetric structure. A real crystal would probably trap them, on single anions or in bonds between two, and not be a magnetic metal."]}, "run_times": {"relaxation_and_ground_state": ["The learned potential PET-MAD, first guess at the structure, which DFT may not use (10 atoms): 22 s on 4 vCPUs (AMD EPYC).", "r²SCAN single point, 4 runs (10 atoms): from 10 s (4×4×4 k-mesh, spin-polarised) to 30 s (6×6×6 k-mesh, spin-polarised, light settings) on 4 vCPUs (AMD EPYC), summing to 72 s.", "r²SCAN single point, 6 runs (spin-polarised, light settings): from 9 s (20 atoms, 108 k-points) to 24 s (10 atoms, 6×6×6 k-mesh) on 16 vCPUs (AMD EPYC), summing to 93 s.", "r²SCAN relaxation, 3 runs (10 atoms): from 13 s (8×8×8 k-mesh, spin-polarised, 2 steps) to 15 s (6×6×6 k-mesh, spin-polarised, 6 steps) on 16 vCPUs (AMD EPYC), summing to 42 s.", "r²SCAN single point with band energies, 2 runs (10 atoms, 8×8×8 k-mesh, spin-polarised): 13 s (bands at 3 k-points) and 20 s (bands at 246 k-points) on 16 vCPUs (AMD EPYC).", "r²SCAN single point with density of states (10 atoms, 5×5×5 k-mesh, 10×10×10 k-mesh for the density of states, spin-polarised): 17 s on 16 vCPUs (AMD EPYC).", "r²SCAN+SOC single point with density of states (10 atoms, 5×5×5 k-mesh, 10×10×10 k-mesh for the density of states): 46 s on 16 vCPUs (AMD EPYC).", "Together these used 68 vCPU-minutes."]}}